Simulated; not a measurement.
{"formula": "Pa5S6", "space_group": "C2/m", "property": "relaxed structure and formation energy", "method": {"name": "r²SCAN", "program": "dft", "known_error": "On compounds of Pa to Cm in our tests, with or without rVV10, it missed over 50 measured formation enthalpies by 0.07 to 0.08 eV per atom and 147 volumes by 2.2% on average. Its competing phases and elements may have used any of our builds. Put on one zero, their energies agreed within 0.13 meV per atom in nine of ten, but about one magnetic run in fifty ended in another state."}, "notes": ["A learned potential took the relaxation's first steps, and DFT finished it. No distortion of lower symmetry was looked for, except any that an order of spins or orbitals brings, so the crystal may be unstable against one.", "The values with spin–orbit coupling rest on a further run, with no atom moved. All the others leave it out. With Pa to Cm we haven't tested the coupling's effect on the formation energy against measurement, and it can differ much between functionals and between programs.", "The hull is built from a list of measured and predicted phases of these elements, in the same method. Most of those were relaxed by a learned potential and then loosely by DFT, which in a few left the potential's cell as it was.", "In our tests the cohesive energies of Th to Cm missed by up to 1 eV per atom.", "The states at the Fermi level are averaged over about 0.1 eV.", "A label such as Pa1 counts that element's sites, in the structure's order.", "The formation energy is relative to tetragonal Pa and orthorhombic S₈.", "Our list of phases has no other structure of this formula, so none was compared.", "Few compounds of Pa have been made, so a missing competing phase is likelier than usual.", "Protactinium has no stable isotope, so this crystal is radioactive.", "DFT can miss strong correlation in the 5f bands of protactinium, so the real states at the Fermi level may be quite different."], "caution": "Some of these results are doubtful; see the notes after them.", "structure": {"cell": {"a": 6.657, "b": 11.637, "c": 6.711, "beta": 109.51}, "sites": [["Pa", "2a", 0, 0, 0], ["Pa", "4g", 0, 0.3335, 0], ["Pa", "4h", 0, 0.1674, 0.5], ["S", "4i", 0.2558, 0, 0.743], ["S", "8j", 0.2426, 0.3383, 0.7416]], "relaxed_in": "r²SCAN", "before_relaxation": {"source": "a calculated one from the Alexandria database", "space_group": "C2/m", "cell": {"a": 6.661, "b": 11.603, "c": 6.73, "beta": 109.32}, "sites": [["Pa", "2a", 0, 0, 0], ["Pa", "4g", 0, 0.334, 0], ["Pa", "4h", 0, 0.1672, 0.5], ["S", "4i", 0.2561, 0, 0.7421], ["S", "8j", 0.2428, 0.338, 0.742]]}}, "values": {"formation_energy_eV_per_atom": -1.801, "energy_above_hull_meV_per_atom": 9, "cohesive_energy_eV_per_atom": 6.31, "band_gap_eV": 0.0, "states_at_fermi_level_per_eV_per_atom": 1.05, "unenhanced_sommerfeld_coefficient_mJ_per_K2_per_mol_of_atoms": 2.46, "density_g_per_cm3": 9.13, "volume_Å3_per_atom": 22.27, "magnetic_order": "none", "formation_energy_with_spin_orbit_eV_per_atom": -1.823, "band_gap_with_spin_orbit_eV": 0.0, "states_at_fermi_level_with_spin_orbit_per_eV_per_atom": 1.2, "dimensions_of_bonding": 3, "is_polar": false, "nearest_neighbours_Å": {"Pa–S": 2.72}, "neighbours": {"Pa1": "6 S (4 at 2.74 and 2 at 2.80 Å) [PaS₆ octahedron, angles 87 to 93°]", "Pa2": "6 S (4 at 2.74 and 2 at 2.82 Å) [PaS₆ octahedron]", "Pa3": "6 S (2 at 2.72, 2 at 2.73 and 2 at 2.74 Å) [PaS₆ octahedron]", "S1": "5 Pa (4 at 2.74 and 1 at 2.80 Å)", "S2": "5 Pa at 2.72 to 2.82 Å"}, "shortest_distances_of_other_pairs_Å": {"Pa–Pa": 3.84}, "lowest_mixture_of_other_formulas": [{"formula": "PaS", "space_group": "Fm-3m", "share_of_atoms": 0.545, "formation_energy_eV_per_atom": -1.733, "structure_is_by_analogy": true}, {"formula": "Pa2S3", "space_group": "Pnma", "share_of_atoms": 0.455, "formation_energy_eV_per_atom": -1.901, "structure_is_by_analogy": true}], "energy_above_that_mixture_meV_per_atom": 9}, "notes_on_the_results": {"notes": ["Through their 6 S, Pa1 and Pa2 each share edges with 10 Pa, and corners with 4 Pa (Pa–S–Pa 176 to 177°). Through its 6 S, Pa3 shares edges with 9 Pa, and corners with 6 Pa (Pa–S–Pa 176 to 177°).", "The relaxed crystal is itself among the listed phases, one from Alexandria.", "No lower state came from starting with parallel or opposed spins.", "Spin–orbit coupling's change in the states at the Fermi level is so large that it may come from a sharp peak in the density of states, and is then unreliable."]}, "run_times": {"relaxation_and_ground_state": ["The learned potential PET-MAD, first guess at the structure, which DFT may not use (11 atoms): 16 s on 4 vCPUs (AMD EPYC).", "r²SCAN single point, 3 runs (11 atoms): from 21 s (36 k-points, spin-polarised) to 26 s (420 k-points) on 4 vCPUs, summing to 70 s.", "r²SCAN single point, 8 runs (spin-polarised, light settings): from 21 s (11 atoms, 192 k-points) to 51 s (22 atoms, 96 k-points) on 16 vCPUs (Intel Xeon), summing to 4.2 min.", "r²SCAN relaxation (11 atoms, 180 k-points, 5 steps): 4 s on one H100 GPU.", "r²SCAN single point with band energies (11 atoms, 192 k-points, bands at 269 k-points): 3 s on one H100 GPU.", "r²SCAN single point with density of states (11 atoms, 100 k-points, 800-point k-mesh for the density of states): 19 s on 4 vCPUs (AMD EPYC 9R45).", "r²SCAN+SOC single point with density of states (11 atoms, 100 k-points, 800-point k-mesh for the density of states): 40 s on 16 vCPUs (AMD EPYC).", "Together these used 84 vCPU-minutes and 7 s of an H100."]}}